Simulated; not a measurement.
{"formula": "K2CeW3O12", "space_group": "R-3m", "property": "effective masses", "method": {"name": "r²SCAN without spin–orbit coupling or phonons, as the bare bands' conductivity masses, averaged over each edge's carriers at 300 K", "program": "The DFT code and BoltzTraP2 26.3.1"}, "notes": ["A carrier's mass is the harmonic mean over directions.", "The distance to the next band is the least at one k-point, among the states within 0.1 eV of the edge.", "Spin–orbit coupling on its heavy atoms can change the masses markedly.", "Coordinates of k are in the reciprocal axes of the conventional cell.", "The remaining notes are on the crystal's structure and ground state.", "The gap in r²SCAN is typically 20 to 30% too narrow, by our tests.", "With spin–orbit coupling a gap in r²SCAN is usually too narrow, so it needn't be nearer the real one than the gap without."], "caution": "Some of these results are doubtful; see the notes after them.", "structure": {"cell": {"a": 7.382, "c": 18.83}, "sites": [["K", "6c", 0, 0, 0.3381], ["Ce", "3a", 0, 0, 0], ["W", "9d", 0.5, 0, 0.5], ["O", "18h", 0.1204, 0.8796, 0.1784], ["O", "18h", 0.1442, 0.8558, 0.9324]], "relaxed_in": "r²SCAN", "starting_structure": "a calculated one from the Alexandria database"}, "values": {"electron_mass_mₑ": 18, "electron_masses_by_direction_mₑ": {"in the ab plane": 26, "along c": 11}, "electron_density_of_states_mass_mₑ": 27, "effective_density_of_conduction_states_at_300_K_per_cm3": 3.6e+21, "conduction_bottom_at": "zone-boundary point k = (0, 0, 1.5)", "distance_to_the_next_conduction_band_eV": 0.0, "hole_mass_mₑ": 2.6, "hole_masses_by_direction_mₑ": {"in the ab plane": 4.2, "along c": 1.5}, "hole_density_of_states_mass_mₑ": 5.2, "effective_density_of_valence_states_at_300_K_per_cm3": 3e+20, "valence_top_at": "zone-boundary point k = (0, 0, 1.5)", "distance_to_the_next_valence_band_eV": 0.03}, "ground_state": {"method": "r²SCAN", "program": "dft", "energy_above_hull_meV_per_atom": 84, "magnetic_order": "none"}, "notes_on_the_results": {"notes": ["The conduction band may be cerium's 4f, which r²SCAN misplaces.", "A check of the slopes at some points suggests that the interpolation makes the electrons about 10% too heavy."], "on_the_method": {"known_error": "We have no test on bands as narrow as its electrons', whose masses depend strongly on the functional, and whose real carriers often hop as small polarons."}}, "run_times": {"this_property": ["r²SCAN single point with band energies (18 atoms, 3×3×3 k-mesh, bands at 32 k-points): 15 s on 4 vCPUs (Intel Xeon).", "r²SCAN single point with band energies, 4 runs (18 atoms, 3×3×3 k-mesh): from 18 s to 25 s (both of those: bands at 320 k-points) on 16 vCPUs (Intel Xeon), summing to 83 s.", "BoltzTraP2, band interpolation and Boltzmann transport (18 atoms, 11 bands, 444 irreducible k-points): 5 s on 4 vCPUs (AMD EPYC).", "Together these used 23 vCPU-minutes."]}}